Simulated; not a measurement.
{"formula": "MgMn2Pt9", "space_group": "P4/mmm", "property": "plasma frequency and Fermi velocity", "method": {"name": "r²SCAN", "program": "The DFT code and BoltzTraP2 26.3.1", "known_error": "In our tests on 28 metals, its plasma frequencies missed the measured ones by 13% in the median and were mostly too high, most of all in the magnets Fe and FeSn, at 1.7 and 2.6 times the measured."}, "notes": ["BoltzTraP2 interpolated the bands from 2686 irreducible k-points. The sums over the Fermi surface are at 300 K, without spin–orbit coupling. The plasma frequency is Drude's, unscreened. All electrons are taken to have one mean free path λ, which isn't calculated. Correlations that make electrons heavier are left out.", "These are the figures of the magnetic order that is given, and can change much with that order.", "The remaining notes are on the crystal's structure and ground state.", "r²SCAN can give a metal moments that are too large, or that the real one lacks, and can choose the wrong order."], "caution": "The crystal's structure or ground state is in some doubt; see the notes after the results.", "values": {"plasma_frequency_eV": 4.34, "rms_fermi_velocity_1e5_m_per_s": 3.76, "resistivity_times_mean_free_path_1e-16_ohm_m2": 11.2, "lowest_plasma_frequency_eV": 3.77, "highest_plasma_frequency_eV": 4.6, "resistivity_times_mean_free_path_along_best_axis_1e-16_ohm_m2": 9.96, "resistivity_times_mean_free_path_along_worst_axis_1e-16_ohm_m2": 15.1}, "structure": {"cell": {"a": 3.916, "c": 11.744}, "sites": [["Mg", "1a", 0, 0, 0], ["Mn", "2g", 0, 0, 0.3339], ["Pt", "1c", 0.5, 0.5, 0], ["Pt", "2e", 0, 0.5, 0.5], ["Pt", "2h", 0.5, 0.5, 0.3337], ["Pt", "4i", 0, 0.5, 0.1684]], "relaxed_in": "r²SCAN", "starting_structure": "a calculated one from the Alexandria database"}, "ground_state": {"method": "r²SCAN", "program": "dft", "energy_above_hull_meV_per_atom": 0, "magnetic_order": "antiferromagnetic", "kind_of_order_is_decided_in_this_method": false}, "notes_on_the_results": {"notes": ["The plasma frequency is 4.60 eV in the ab plane and 3.77 along c, with a root mean square of 4.34. On their own k-mesh, these sums have 0.77 states per eV and atom at the Fermi level.", "The resistivity times λ is 9.96 × 10⁻¹⁶ Ω m² in the ab plane and 15.1 along c, with a harmonic mean of 11.2.", "The remaining notes are on the crystal's structure and ground state.", "The magnetic order is undecided, since the lowest states are too close to rank with confidence."]}, "run_times": {"this_property": ["r²SCAN single point with band energies, 32 runs (24 atoms, 324 k-points, spin-polarised): from 50 s (bands at 36 k-points) to 3.5 min (bands at 160 k-points) on 16 vCPUs, summing to 61 min.", "BoltzTraP2, band interpolation and Boltzmann transport, 6 runs (24 atoms, 36 bands): from 7 s (77 irreducible k-points) to 83 s (2,686 irreducible k-points) on 4 vCPUs (AMD EPYC), summing to 2.3 min.", "Together these used 17 vCPU-hours."]}}